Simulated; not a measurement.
{"series": "MoOF* → MoF* + O*, on the clean faces of conductors", "what_changes": "the face", "about": "These values are gathered from the members' own records, and the series may have further members that aren't given here. A pair of members is compared in the methods that have both. The methods disagree on it if two put it in opposite orders, each by more than any stated margin, and it's otherwise too close to tell if one is within that margin. Signs are counted likewise. A percentage is null where the mean size is within the margin. Agreement between methods doesn't show that they're right.", "quantities": [{"quantity": "the reaction's energy, in eV", "methods_and_checks": ["Plane-wave PAW DFT. rev-vdW-DF2 made the structures and vibrations, from starts that learned potentials proposed, and r²SCAN+rVV10, optB88-vdW and RPBE are single points on those structures. optB88-vdW is close kin to rev-vdW-DF2, so their agreement shows little, and RPBE has no dispersion, so it binds large fragments too weakly. A star marks what is adsorbed. Each fragment is alone in its cell on a clean face, where a film that grows is crowded and rough. Energies are electronic, with no zero-point energy unless they say so. Against 9 binding energies of H, O and small molecules on Ru, Rh and Ir, derived from measurements, the mean absolute error was 0.33 eV (29% of the mean size) in rev-vdW-DF2, 0.49 (43%) in r²SCAN+rVV10, 0.33 (29%) in optB88-vdW and 0.29 (25%) in RPBE. In rev-vdW-DF2, all of them were too strong. RPBE's error is mostly that of NH₃ and two alkanes, which it binds too weakly or not at all. In rev-vdW-DF2, 7 differences between them of over 0.2 eV (0.61 on average) were 25% off, and 100% had the right sign. So rev-vdW-DF2 missed our pass mark (0.2 eV and 25%, with differences under 50% off and 85% right in sign). Trends between faces are barely tested. No measured case had a halogen, a precursor or a large ligand, or was on Mo or a compound. In all 26 whole reactions that were checked against tabulated enthalpies (of metal halides, carbonyls and RuO₄), all four methods put the way from the gaseous precursor to the film too far uphill, by a mean 1.6 to 1.9 eV a molecule (47% to 57% of the mean size). Their spread doesn't show this error, and how it's shared among the steps is unknown."], "members": [{"member": "Mo(110)", "rev-vdW-DF2": -0.1, "r²SCAN+rVV10": -0.15, "optB88-vdW": -0.11, "RPBE": -0.21}, {"member": "Mo(111)", "rev-vdW-DF2": 0.16, "r²SCAN+rVV10": 0.18, "optB88-vdW": 0.17, "RPBE": 0.24}, {"member": "Mo(321)", "rev-vdW-DF2": -0.1, "r²SCAN+rVV10": -0.07, "optB88-vdW": -0.09, "RPBE": -0.25}], "agreement": {"margin": 0.05, "all methods but RPBE": {"on_each_member's_sign": {"agree": 3, "disagree": 0}, "on_each_pair's_order": {"agree": 2, "disagree": 0, "too_close_to_tell": 1}}, "all methods": {"on_each_member's_sign": {"agree": 3, "disagree": 0}, "on_each_pair's_order": {"agree": 2, "disagree": 0, "too_close_to_tell": 1}}, "r²SCAN+rVV10 against rev-vdW-DF2": {"on_each_member's_sign": {"agree": 3, "disagree": 0}, "on_each_pair's_order": {"agree": 2, "disagree": 0, "too_close_to_tell": 1}, "mean_difference": 0.0, "mean_absolute_difference_as_percent_of_the_mean_size": 27.8, "mean_absolute_difference_in_changes_between_members_as_percent_of_their_mean_size": 30.8}, "optB88-vdW against rev-vdW-DF2": {"on_each_member's_sign": {"agree": 3, "disagree": 0}, "on_each_pair's_order": {"agree": 2, "disagree": 0, "too_close_to_tell": 1}, "mean_difference": 0.00333, "mean_absolute_difference_as_percent_of_the_mean_size": 8.3, "mean_absolute_difference_in_changes_between_members_as_percent_of_their_mean_size": 7.7}, "RPBE against rev-vdW-DF2": {"on_each_member's_sign": {"agree": 3, "disagree": 0}, "on_each_pair's_order": {"agree": 2, "disagree": 0, "too_close_to_tell": 1}, "mean_difference": -0.06, "mean_absolute_difference_as_percent_of_the_mean_size": 94.4, "mean_absolute_difference_in_changes_between_members_as_percent_of_their_mean_size": 88.5}}}, {"quantity": "the barrier, as the rise from the reactants to the highest of them, the top and the products, in eV", "methods_and_checks": ["Plane-wave PAW DFT. rev-vdW-DF2 made the structures and vibrations, from starts that learned potentials proposed, and r²SCAN+rVV10, optB88-vdW and RPBE are single points on those structures. optB88-vdW is close kin to rev-vdW-DF2, so their agreement shows little, and RPBE has no dispersion, so it binds large fragments too weakly. A star marks what is adsorbed. Each fragment is alone in its cell on a clean face, where a film that grows is crowded and rough. Energies are electronic, with no zero-point energy unless they say so. Against 15 barriers of small molecules on Ru, Rh, Ir and NiAl, derived from measurements (three are those of functionals that match molecular beams, one of them RPBE), the mean absolute error was 0.41 eV (46% of the mean size) in rev-vdW-DF2, 0.50 (55%) in r²SCAN+rVV10, 0.35 (39%) in optB88-vdW and 0.16 (18%) in RPBE. On average rev-vdW-DF2 put the 7 from the gas 0.56 eV (77%) too low, the 5 splittings on the surface 0.29 eV (31%) too low and the 3 recombinations 0.28 eV (22%) too high. In rev-vdW-DF2, 29 differences between them of over 0.2 eV (0.87 on average) were 58% off, and 86% had the right sign. So rev-vdW-DF2 missed our pass mark (0.2 eV and 25%, with differences under 50% off and 85% right in sign). RPBE met it. Trends between faces are barely tested. No measured case had a halogen, a precursor or a large ligand, or was on Mo or a silicide. In all 26 whole reactions that were checked against tabulated enthalpies (of metal halides, carbonyls and RuO₄), all four methods put the way from the gaseous precursor to the film too far uphill, by a mean 1.6 to 1.9 eV a molecule (47% to 57% of the mean size). Their spread doesn't show this error, and how it's shared among the steps is unknown."], "members": [{"member": "Mo(110)", "rev-vdW-DF2": 0.67, "r²SCAN+rVV10": 0.67, "optB88-vdW": 0.65, "RPBE": 0.56}, {"member": "Mo(111)", "rev-vdW-DF2": 0.81, "r²SCAN+rVV10": 0.88, "optB88-vdW": 0.8, "RPBE": 0.75}, {"member": "Mo(321)", "rev-vdW-DF2": 0.57, "r²SCAN+rVV10": 0.64, "optB88-vdW": 0.57, "RPBE": 0.36}], "agreement": {"margin": 0.05, "all methods but RPBE": {"on_each_member's_sign": {"agree": 3, "disagree": 0}, "on_each_pair's_order": {"agree": 2, "disagree": 0, "too_close_to_tell": 1}}, "all methods": {"on_each_member's_sign": {"agree": 3, "disagree": 0}, "on_each_pair's_order": {"agree": 2, "disagree": 0, "too_close_to_tell": 1}}, "r²SCAN+rVV10 against rev-vdW-DF2": {"on_each_member's_sign": {"agree": 3, "disagree": 0}, "on_each_pair's_order": {"agree": 2, "disagree": 0, "too_close_to_tell": 1}, "mean_difference": 0.0467, "mean_absolute_difference_as_percent_of_the_mean_size": 6.8, "mean_absolute_difference_in_changes_between_members_as_percent_of_their_mean_size": 29.2}, "optB88-vdW against rev-vdW-DF2": {"on_each_member's_sign": {"agree": 3, "disagree": 0}, "on_each_pair's_order": {"agree": 3, "disagree": 0}, "mean_difference": -0.01, "mean_absolute_difference_as_percent_of_the_mean_size": 1.5, "mean_absolute_difference_in_changes_between_members_as_percent_of_their_mean_size": 8.3}, "RPBE against rev-vdW-DF2": {"on_each_member's_sign": {"agree": 3, "disagree": 0}, "on_each_pair's_order": {"agree": 3, "disagree": 0}, "mean_difference": -0.127, "mean_absolute_difference_as_percent_of_the_mean_size": 18.5, "mean_absolute_difference_in_changes_between_members_as_percent_of_their_mean_size": 62.5}}}]}